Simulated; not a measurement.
{"defect": "As in place of Ga (an antisite)", "place": "5.4 Å into the In₀.₅Ga₀.₅As from interface 2, the lower As-terminated (001) face of In₀.₅Ga₀.₅As under Al₂O₃", "stack": "Al₂O₃ on As-terminated In₀.₅Ga₀.₅As(001)", "series": ["As on the Ga site of In₀.₅Ga₀.₅As in a stack of Al₂O₃ on As-terminated In₀.₅Ga₀.₅As(001), by its depth at interface 2, the lower As-terminated (001) face of In₀.₅Ga₀.₅As under Al₂O₃"], "model": "The clean cell has 247 atoms and is 11.8 × 11.7 Å in the plane. It repeats 20 Å of In₀.₅Ga₀.₅As and 12 Å of amorphous Al₂O₃, with no vacuum. The cell is a periodic stack of 20 Å of In₀.₅Ga₀.₅As(001), at its own r²SCAN lattice in the plane, and 12 Å of amorphous Al₂O₃, of about 3.2 g/cm³. The alloy is ordered, with In and Ga in alternate planes that are normal to the interface. The channel's two faces have 13 As–Al and 4 As–H bonds, and 4 As–As between their own atoms. The film has just enough oxygen to close every shell. The learned potentials NEP89 and PET-MAD melted the film and cooled it over about 110 ps, with restraints that kept the faces' chosen bonds, the layers and a small dipole, and kept it from crystallising. It was chosen from several such quenches for a clean gap and a weak field in the channel, in r²SCAN. r²SCAN made and undid 12 defects in it, to let it settle, and relaxed its atoms and its period. A real interface has many local structures, and this is only one model. Its faces' As was allowed to bond to the film's metal but not to O, which sets a large dipole. Seven As atoms there are threefold. In HSE06 the film's bands, and probably its defects' levels with them, lie 1.7 eV lower against the channel than on a cation-terminated (001) face, and the barrier for electrons is 1.1 eV in place of 2.8. Measured barriers are nearer the latter.", "method": "Plane-wave PAW DFT in our DFT code, with waves that fade out about a cutoff of 510 eV and end at 561, the one k-point (¼, ¼, ¼) and 0.01 eV of Gaussian smearing. The meta-GGA r²SCAN and the screened hybrid HSE06 each relaxed all the atoms, at a fixed lattice. The learned potential PET-MAD, which knows no charge, relaxed 46 starts near this site and proposed 16 forms. Rough neutral single points, and then the relaxed states' orbitals, suggested which charges could be stable with the Fermi level between about -0.3 and 1.1 eV on HSE06's scale below. No charge past ±4 was tried, nor past ±2 in a cell that differs from the clean one only by an O atom or an added H. r²SCAN relaxed the likeliest forms, and some that were built by rule, with the charge +2, +1, 0, −1, −2 or −3. In each charge that it held, it also relaxed any new form among the lowest two that another learned potential found from those forms and 32 or more distortions. That search had two rounds, whose starts and forms are counted together, repeats included. The second had more and other distortions, and handed up to twice as many forms to r²SCAN. In the end each charge's Gaussian was moved across the layers from the defect's centre, by its fitted dipole over that charge and by 4 Å at most. The dipole was fitted again there, and that correction is the one used unless it gave a lower energy. The forms were then ranked again. HSE06 relaxed the lowest of them and further starts, with the charge +2, +1, 0, −1 or −2. Each charge's lowest state was then solved again, in every functional, with a free spin and a search for lower electronic states. A charge counts only if it stays at the defect. Its periodic images are removed by this study's own solution of Komsa and Pasquarello's model, with a Gaussian charge and a fitted dipole between layers of calculated permittivity, lined up at the far atoms. As a check, HSE06 relaxed each state again in a cell of twice the area, without that search. A layer's band edges are calculated apart, in the same functional on a k-mesh, and lined up by the potential at its inner atoms. They are the bulk material's, and lack a thin layer's confinement, though a monolayer's are those of the lone sheet. A crystal's have r²SCAN's shift from spin–orbit coupling, which nothing else has, and a glass's lie in the tails of its bands. No energy has vibrations or temperature.", "known_errors": "Against 10 measured levels of dangling bonds at Si and SiC under SiO₂, HSE06 was 0.58 eV off on average (28% of the gap). That failed our check, as it did no better between like cases than predicting no change. On Si its +1/0 levels were on average 0.31 eV too low (28%), and its 0/−1 levels 0.13 eV too high (12%). On SiC those of a C adatom over a second-layer C, which may not be the measured centre, were 2.01 eV too high (62%). Against 46 measured levels of main-group defects in bulk crystals, placed in the middle of such stacks' channels, HSE06 gave a value for 43, and was 0.13 eV off on average (7% of the gap). That missed our marks, but beat predicting no change between like cases. Against 24 measured levels of transition metals placed likewise, HSE06 was 0.18 eV off on average (13% of the gap). That passed our check. Against 9 measured levels in insulators, which are less surely assigned, HSE06 gave a value for 7, and was 0.54 eV off on average (8% of the insulator's calculated gap), mostly too low. That missed our marks, but beat predicting no change between like cases. Against 36 measured valence offsets at insulators, HSE06 was 0.73 eV off on average (36% of their size), mostly too low. That missed our marks, but beat predicting no change between like cases. HSE06's isotropic hyperfine couplings were a median of 22% from 9 measured ones. That missed our marks, but beat predicting no change between like cases. This stack's HSE06 barrier for holes from In₀.₅Ga₀.₅As into amorphous Al₂O₃, as a mean over its interfaces, is 1.17 eV (44%) over one laboratory's measurement. This stack's HSE06 barrier for electrons from the valence edge of In₀.₅Ga₀.₅As into amorphous Al₂O₃, as a mean over its interfaces, is 1.76 eV (52%) under the median of 2 laboratories' measurements. A 4×4 k-mesh moved r²SCAN's formation energies of seven defects by up to 0.03 eV (about 1%) in a stack on Si that is 12 Å wide, and a Si vacancy's by 0.18 eV (about 5%) in one of 11 Å. The search for forms had one round unless the method says two, and it can miss a lower one, above all in a glass. After one round, a harder search put some charge over 0.1 eV lower in r²SCAN in 18 of 70 random defects, by 0.55 eV on average (19% of those formation energies) and up to 1.3. After two, a third round did so in 8 of 50 others, by 0.47 eV on average (23% of those formation energies) and up to 1.0. A state with fewer than two unpaired electrons had our DFT code's light search for lower electronic states, and its standard one lowered none of 180 such states. In 139 defects, VASP's r²SCAN levels on the same structures differed by 0.02 eV on average (0.8% of the first layer's HSE06 gap).", "notes": ["At a level outside the gap of In₀.₅Ga₀.₅As, one of the two charges would in time give its carrier to those bands. It stays at the defect here, since this thin cell's gap is wider or its own atoms hold it."], "conventions": "Edges, levels and orbitals count from each functional's own valence edge of In₀.₅Ga₀.₅As, where that layer comes nearest to the defect. A formation energy has the Fermi level there, and exchanges atoms with grey As and α-Ga. A solid element has its r²SCAN structure, with rVV10 for As, a dense k-mesh, and no spin unless it's Cr, Mn, Fe, Co or Ni. A hybrid's energy for a metal is a doubtful zero, as the program often warned there of an unstable state, and its search lowered Co and Ni by 0.1 to 0.3 eV an atom. Atoms keep their numbers in the clean stack. The near atoms' places count from the defect's centre, with z across the layers. Each is at its periodic image nearest that, so a bond may cross the cell's edge. An IAO charge is an atom's charge in our DFT code's intrinsic atomic orbitals. A distortion includes any shift of whole layers against each other, which so small a cell can exaggerate.", "the_site_in_the_clean_stack_in_HSE06": {"atoms": [{"atom": "Ga30", "bonds_angstrom": ["As 2.490", "As 2.500", "As 2.509", "As 2.524"], "bond_angles_degrees": [103.9, 107.2, 108.0, 108.8, 113.5, 115.6], "iao_charge": 0.11}]}, "band_edges_eV": {"HSE06": {"In₀.₅Ga₀.₅As": {"valence": 0.0, "conduction": 0.52}, "amorphous Al₂O₃": {"valence": -3.58, "conduction": 1.85}}, "HISS": {"In₀.₅Ga₀.₅As": {"valence": 0.0, "conduction": 0.84}, "amorphous Al₂O₃": {"valence": -4.19, "conduction": 2.32}}, "TASK": {"In₀.₅Ga₀.₅As": {"valence": 0.0, "conduction": 0.83}, "amorphous Al₂O₃": {"valence": -3.32, "conduction": 2.8}}, "r²SCAN": {"In₀.₅Ga₀.₅As": {"valence": 0.0, "conduction": 0.19}, "amorphous Al₂O₃": {"valence": -2.95, "conduction": 1.42}}, "G₀W₀ from HSE06, in the bulk crystal, on HSE06's scale, with no like correction to the defect's levels": {"known_error": "G₀W₀'s edges aren't shown to be better than the hybrids'. It has no vertex terms or vibrations, its gap of Si is 1.41 eV, or 26% over the 1.12 measured at room temperature, and a start from r²SCAN made seven crystals' gaps 6 to 15% narrower.", "In₀.₅Ga₀.₅As": {"valence": -0.53, "conduction": 0.14}}}, "lowest held charges as the Fermi level rises through the gap of In₀.₅Ga₀.₅As": {"HSE06": ["+2", "+1", "0"], "HISS": ["+2", "+1", "0"], "TASK": ["+1", "0"], "r²SCAN": ["+1", "0"]}, "U = E(q+1) + E(q−1) − 2E(q), in eV, by q": {"+1": {"HSE06": 0.24, "HISS": 0.28, "TASK": 0.3, "r²SCAN": 0.28}}, "charges_tried_and_not_held": {"r²SCAN": {"−3": "an electron lay in the stack's own empty states, wholly or in part"}}, "agreement_of_the_functionals": {"formation_energies_of_one_sign": "5 of 5"}, "run_times": ["r²SCAN relaxation in our DFT code, 20 runs (247 atoms): 162 to 1,894 s each on 16 vCPUs (AMD EPYC, AMD EPYC 9755, Intel Xeon).", "search of the defect's forms with the learned potential PET-MAD, 2 runs (247 atoms): 196 to 290 s each on 16 vCPUs (AMD EPYC).", "r²SCAN single point with a search for lower states in our DFT code (247 atoms): 108 s on 32 vCPUs (AMD EPYC).", "r²SCAN rough single points on the proposed forms in our DFT code, 2 runs (247 atoms): 228 to 248 s each on 16 vCPUs (Intel Xeon).", "relaxations with a learned potential, and not DFT, 10 runs (247 atoms): 5 to 14 s each on one shared H100.", "r²SCAN relaxation in our DFT code, 17 runs (247 atoms): 14 to 39 s each on one H100.", "r²SCAN single point with a search for lower states in our DFT code, 6 runs (247 atoms): 15 to 27 s each on one H100.", "HSE06 relaxation in our DFT code (247 atoms): 280 s on 32 vCPUs (AMD EPYC).", "HSE06 single point with a search for lower states in our DFT code (247 atoms): 54 s on one H200.", "HSE06 relaxation in our DFT code, 13 runs (247 to 494 atoms): 26 to 153 s each on one H100.", "HSE06 single point with a search for lower states in our DFT code, 11 runs (247 atoms): 58 to 76 s each on one H100.", "HISS single point with a search for lower states in our DFT code, 5 runs (247 atoms): 73 to 94 s each on one H100.", "HISS single point with a search for lower states in our DFT code (247 atoms): 81 s on one H200.", "TASK single point with a search for lower states in our DFT code, 5 runs (247 atoms): 16 to 27 s each on one H100.", "TASK single point with a search for lower states in our DFT code (247 atoms): 102 s on 32 vCPUs (AMD EPYC).", "HSE06 relaxation in our DFT code (494 atoms): 60 s on one H200."]}